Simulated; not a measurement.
{"formula": "Ba2Pt4CuIn3", "space_group": "P-4m2", "property": "plasma frequency and Fermi velocity", "method": {"name": "r²SCAN", "program": "The DFT code and BoltzTraP2 26.3.1", "known_error": "In our tests on 28 metals, its plasma frequencies missed the measured ones by 13% in the median and were mostly too high, most of all in the magnets Fe and FeSn, at 1.7 and 2.6 times the measured."}, "notes": ["BoltzTraP2 interpolated the bands from 594 irreducible k-points. The sums over the Fermi surface are at 300 K, without spin–orbit coupling. The plasma frequency is Drude's, unscreened. All electrons are taken to have one mean free path λ, which isn't calculated. Correlations that make electrons heavier are left out."], "values": {"plasma_frequency_eV": 4.18, "rms_fermi_velocity_1e5_m_per_s": 5.69, "resistivity_times_mean_free_path_1e-16_ohm_m2": 17.0, "lowest_plasma_frequency_eV": 2.86, "highest_plasma_frequency_eV": 4.71, "resistivity_times_mean_free_path_along_best_axis_1e-16_ohm_m2": 13.7, "resistivity_times_mean_free_path_along_worst_axis_1e-16_ohm_m2": 33.0}, "structure": {"cell": {"a": 4.688, "c": 10.671}, "sites": [["Ba", "2g", 0, 0.5, 0.2505], ["Pt", "1a", 0, 0, 0], ["Pt", "1b", 0.5, 0.5, 0], ["Pt", "2g", 0, 0.5, 0.6237], ["Cu", "1c", 0.5, 0.5, 0.5], ["In", "1d", 0, 0, 0.5], ["In", "2g", 0, 0.5, 0.8763]], "relaxed_in": "r²SCAN", "starting_structure": "a calculated one from the Alexandria database"}, "ground_state": {"method": "r²SCAN", "program": "dft", "energy_above_hull_meV_per_atom": 69, "magnetic_order": "none"}, "notes_on_the_results": {"notes": ["The plasma frequency is 4.71 eV in the ab plane and 2.86 along c, with a root mean square of 4.18. On their own k-mesh, these sums have 0.48 states per eV and atom at the Fermi level.", "The resistivity times λ is 13.7 × 10⁻¹⁶ Ω m² in the ab plane and 33.0 along c, with a harmonic mean of 17.0."]}, "run_times": {"this_property": ["r²SCAN single point with band energies (10 atoms, 196 k-points, bands at 40 k-points): 29 s on 4 vCPUs (AMD EPYC).", "r²SCAN single point with band energies, 6 runs (10 atoms, 196 k-points): from 20 s (bands at 98 k-points) to 74 s (bands at 320 k-points) on 16 vCPUs, summing to 4.1 min.", "BoltzTraP2, band interpolation and Boltzmann transport, 4 runs (10 atoms, 9 bands): from 6 s (98 irreducible k-points) to 10 s (594 irreducible k-points) on 4 vCPUs (AMD EPYC), summing to 31 s.", "Together these used 69 vCPU-minutes."]}}